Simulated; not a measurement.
{"material": "amorphous SiO₂/largely crystalline HfO₂ with an oxide layer of 50% Eu and 50% La", "family": "dipole layers between amorphous silica and largely crystalline hafnia", "design": {"dopant": "La", "codopant": "Eu", "share": 50}, "added_cations_1e14_per_cm2": {"Eu": 3.63, "La": 3.63}, "method": "Learned potentials made this structure. NEP89 quenched the two films, and PET-MAD relaxed them, and then, with every mass set to 25 u, melted the middle of the stack at 5000 K, held it at 3200 K for 4.5 ps, cooled it to 1400 K in 9 ps and then to 100 K, and relaxed it. r²SCAN in VASP at 420 eV (PAW, Γ point, dipole correction) then relaxed it for up to 12 steps, towards 0.12 eV/Å. Atoms tagged 0 stayed where the potentials put them, and those tagged 2 moved as one body. A threshold shift is the vacuum step of a blank, which is the same stack with a layer of HfO₂, less this stack's. The learned potential is poor for open 4f shells, so it melted Y in place of Eu, and only the DFT relaxation tells the two apart. There Eu is trivalent, with its 4f electrons held in the core, so their levels are left out of the gap. Our DFT code has no PAW file of Eu, Gd or Yb with 4f in the core, so VASP calculated these cells. The undoped ones are our DFT code's.", "check_against_measurements": "This method missed its check: for six elements, differences between mean shifts were 0.32 V off, where 0.25 was allowed and predicting no change gives 0.44. That supports a large change's direction, and not its size. The other quantities are unchecked. No measured shift was compared for Eu.", "limits": "There is no silicon channel, gate metal or fixed charge, and the layer was put at the interface by hand. The potentials have no explicit long-range electrostatics. PET-MAD's energies favour large dipoles more than r²SCAN's do, so it probably exaggerates differences between layers. The slab's free faces can set its gap. The melt's height is fixed by an assumed volume for each oxide, which the added thickness mostly repeats.", "note": "This is one small glass. Its step scatters from glass to glass by 0.6 to 1.2 V, depending on the layer, so only the mean of many is a prediction. A state's shares are of its weight inside VASP's PAW spheres, and another division would give other shares.", "zero_of_the_shifts": "The blank only adds HfO₂ to HfO₂, which should shift nothing, yet its vacuum step lies 0.26 ± 0.05 V from that of the stack with no layer, for an unknown cause. So the zero of these shifts is unsure by about that much, and those from the blank were mostly more negative than the measured ones.", "threshold_shift_of_all_cells_V": {"mean": -0.536, "standard_error": 0.068, "cells": 127, "mean_from_the_stack_with_no_layer": -0.275}, "r2SCAN": {"vacuum_step_hafnia_less_silica_eV": -1.621, "slab_gap_eV": 4.123, "highest_filled_state_shares": {"O": 0.9, "Si": 0.0, "Hf": 0.03, "La": 0.04, "Eu": 0.02}, "lowest_empty_state_shares": {"O": 0.15, "Si": 0.0, "Hf": 0.85, "La": 0.0, "Eu": 0.0}, "threshold_shift_V": -0.275, "largest_force_left_eV_per_angstrom": 0.104, "dopants": {"Eu": {"effective_coordination_number": 5.17, "oxygen_bond_angstrom": 2.335, "share_of_its_oxygens_on_Si": 0.47, "share_of_its_oxygens_on_Hf": 0.47}, "La": {"effective_coordination_number": 5.12, "oxygen_bond_angstrom": 2.419, "share_of_its_oxygens_on_Si": 0.45, "share_of_its_oxygens_on_Hf": 0.45}}, "Si_O_Si_bridges": 43, "oxygens_on_one_Si": 11, "O_O_bonds": 0}, "structure_from_the_learned_potentials": {"cell_angstrom": [10.5, 10.5, 30.0], "elements": "O O O O Si Si O Si Si Si Si O O Si O O O O Si O O O Si O O O Si Si O Si Si Si Si O O O O Si O O O Si O Si O O O O Si O O O O O O Si Si O Si O O O O O Si O O O O Si O O Hf O O O O O O O O O O O O O O Hf O Hf O Hf O O Hf O O O O O Hf Hf O Hf O O O O O Hf O Hf Hf Hf O Hf O Hf O Hf O O O O O O Hf Hf Hf O Hf O O O Hf Hf Hf O O O O Hf Hf O O O O O La O O Eu La O Eu O La O O Eu O Eu O La", "tags": "11100110101111110100100100100100010101110111101110000011010011101010010111211112112221122211221212112121222222211222121212121112221211212112111211111111111111111111", "positions_angstrom": [[2.03, 2.498, 13.412], [2.431, 7.591, 12.836], [1.979, 1.134, 15.758], [1.158, 9.436, 7.555], [10.282, 9.322, 8.361], [6.859, 5.179, 15.524], [4.965, 9.388, 13.65], [3.871, 9.848, 6.869], [2.808, 2.241, 14.872], [7.702, 5.45, 6.82], [3.73, 0.24, 9.753], [4.1, 5.527, 12.857], [1.682, 5.453, 11.503], [0.996, 8.018, 13.477], [10.057, 2.787, 15.156], [1.654, 2.989, 11.001], [6.388, 6.367, 6.621], [0.597, 0.694, 12.138], [8.786, 3.986, 9.214], [4.925, 8.612, 6.699], [10.299, 4.413, 9.716], [4.45, 1.598, 9.19], [5.206, 7.167, 7.382], [8.638, 10.286, 11.956], [5.641, 7.363, 8.947], [8.546, 9.056, 5.781], [5.749, 5.5, 12.77], [4.771, 2.083, 7.677], [7.656, 3.997, 6.086], [1.357, 4.385, 10.23], [1.164, 9.407, 5.943], [3.706, 4.853, 8.277], [9.131, 0.048, 6.184], [4.839, 4.944, 9.473], [3.899, 6.18, 7.342], [7.87, 3.513, 10.438], [9.299, 10.493, 7.814], [7.892, 3.701, 12.041], [6.175, 0.829, 12.388], [6.416, 6.123, 14.151], [9.624, 7.906, 7.9], [10.201, 9.966, 11.536], [3.725, 6.956, 10.675], [7.724, 0.807, 12.843], [4.647, 9.934, 10.846], [0.422, 7.996, 5.535], [2.352, 0.712, 10.408], [6.139, 6.355, 11.43], [5.157, 6.412, 10.132], [3.931, 3.467, 7.445], [6.352, 2.299, 7.545], [4.395, 0.877, 6.634], [0.125, 0.099, 5.477], [2.744, 9.601, 5.684], [7.751, 0.419, 14.444], [2.046, 1.517, 11.864], [9.46, 7.758, 6.265], [0.012, 8.586, 12.341], [7.792, 2.586, 6.891], [8.871, 6.288, 6.045], [6.371, 4.029, 12.567], [8.33, 2.29, 12.708], [0.398, 6.719, 14.252], [8.246, 1.367, 5.902], [4.79, 10.432, 12.41], [8.867, 2.793, 8.103], [3.42, 0.803, 12.614], [2.251, 5.004, 8.976], [7.91, 5.144, 8.426], [2.975, 6.37, 11.962], [3.472, 9.816, 8.457], [10.369, 9.567, 9.967], [9.454, 3.651, 16.859], [0.929, 0.934, 19.796], [1.427, 9.491, 24.52], [2.618, 7.681, 19.038], [0.15, 6.294, 20.31], [5.564, 9.584, 20.272], [5.54, 6.073, 20.487], [6.67, 5.993, 24.522], [3.095, 9.508, 20.879], [0.05, 9.122, 19.92], [1.742, 7.74, 22.703], [9.485, 9.496, 24.47], [9.481, 6.0, 24.477], [7.762, 2.583, 17.056], [4.29, 1.56, 15.067], [5.522, 0.743, 24.091], [4.272, 4.25, 22.51], [8.114, 5.996, 23.0], [5.809, 2.494, 20.646], [4.294, 7.763, 20.313], [4.272, 0.743, 22.505], [6.997, 4.245, 22.707], [6.783, 6.129, 18.881], [6.996, 0.744, 22.706], [3.068, 5.883, 20.859], [4.228, 6.003, 24.468], [8.164, 5.962, 20.804], [5.976, 4.204, 18.803], [5.526, 4.244, 24.094], [4.529, 0.866, 20.314], [6.996, 7.745, 22.709], [4.539, 4.22, 20.357], [1.745, 0.743, 22.703], [9.524, 0.744, 22.516], [9.484, 2.494, 24.471], [6.671, 9.495, 24.523], [1.742, 4.247, 22.697], [2.86, 9.492, 22.987], [4.229, 9.496, 24.46], [9.591, 0.528, 20.36], [1.847, 9.661, 19.182], [0.279, 0.742, 24.098], [9.523, 4.247, 22.518], [5.521, 7.744, 24.095], [5.827, 1.109, 18.481], [0.28, 4.243, 24.098], [2.992, 7.198, 16.06], [0.277, 7.742, 24.101], [8.564, 4.421, 18.707], [1.426, 5.989, 24.521], [8.277, 9.489, 20.967], [1.426, 2.496, 24.514], [8.456, 5.024, 15.583], [3.255, 2.554, 20.683], [7.2, 2.518, 19.076], [2.862, 5.994, 22.989], [8.112, 9.495, 22.999], [4.229, 2.495, 24.459], [9.64, 4.433, 20.415], [6.67, 2.494, 24.518], [6.362, 6.164, 16.744], [3.338, 0.476, 18.678], [8.114, 2.494, 22.997], [9.219, 7.756, 20.421], [2.861, 2.496, 22.985], [5.483, 7.732, 18.622], [8.666, 2.5, 20.674], [9.524, 7.741, 22.517], [0.886, 3.934, 19.693], [1.741, 5.773, 19.181], [6.712, 9.579, 18.596], [4.271, 7.743, 22.507], [8.051, 7.835, 18.752], [1.302, 9.149, 14.598], [3.374, 4.621, 18.526], [0.661, 5.565, 17.422], [0.285, 4.322, 13.665], [10.427, 2.062, 17.577], [1.285, 9.507, 17.259], [10.425, 0.468, 15.922], [7.397, 8.561, 15.021], [9.324, 8.896, 15.929], [6.265, 1.579, 15.861], [8.973, 4.776, 12.479], [2.07, 2.421, 18.266], [8.257, 0.503, 18.867], [6.231, 9.752, 16.609], [0.684, 7.53, 16.336], [2.723, 3.685, 15.648], [3.981, 5.304, 16.43], [5.815, 3.949, 15.537], [3.446, 9.513, 15.573]]}, "structure_after_r2SCAN": {"cell_angstrom": [10.5, 10.5, 30.0], "elements": "O O O O Si Si O Si Si Si Si O O Si O O O O Si O O O Si O O O Si Si O Si Si Si Si O O O O Si O O O Si O Si O O O O Si O O O O O O Si Si O Si O O O O O Si O O O O Si O O Hf O O O O O O O O O O O O O O Hf O Hf O Hf O O Hf O O O O O Hf Hf O Hf O O O O O Hf O Hf Hf Hf O Hf O Hf O Hf O O O O O O Hf Hf Hf O Hf O O O Hf Hf Hf O O O O Hf Hf O O O O O La O O Eu La O Eu O La O O Eu O Eu O La", "tags": "11100110101111110100100100100100010101110111101110000011010011101010010111211112112221122211221212112121222222211222121212121112221211212112111211111111111111111111", "positions_angstrom": [[1.799, 2.533, 13.313], [2.148, 7.742, 12.63], [1.593, 1.241, 15.698], [1.158, 9.436, 7.555], [10.282, 9.322, 8.361], [6.57, 5.244, 15.425], [4.81, 9.434, 13.687], [3.871, 9.848, 6.869], [2.468, 2.312, 14.816], [7.702, 5.45, 6.82], [3.698, 0.255, 9.75], [3.883, 5.673, 12.808], [1.556, 5.476, 11.449], [0.742, 8.1, 13.379], [9.785, 2.94, 15.099], [1.647, 2.984, 10.898], [6.388, 6.367, 6.621], [0.442, 0.748, 12.029], [8.786, 3.986, 9.214], [4.925, 8.612, 6.699], [10.274, 4.418, 9.704], [4.45, 1.598, 9.19], [5.206, 7.167, 7.382], [8.443, 10.51, 11.727], [5.641, 7.363, 8.947], [8.546, 9.056, 5.781], [5.525, 5.596, 12.712], [4.771, 2.083, 7.677], [7.656, 3.997, 6.086], [1.329, 4.391, 10.191], [1.164, 9.407, 5.943], [3.706, 4.853, 8.277], [9.131, 0.048, 6.184], [4.799, 4.977, 9.504], [3.899, 6.18, 7.342], [7.83, 3.507, 10.414], [9.299, 10.493, 7.814], [7.688, 3.822, 11.991], [5.986, 0.954, 12.591], [6.186, 6.218, 14.08], [9.624, 7.906, 7.9], [10.006, 10.046, 11.46], [3.573, 7.021, 10.575], [7.608, 0.911, 12.785], [4.618, 10.004, 10.889], [0.422, 7.996, 5.535], [2.293, 0.691, 10.369], [5.971, 6.511, 11.442], [5.04, 6.481, 10.119], [3.931, 3.467, 7.445], [6.352, 2.299, 7.545], [4.395, 0.877, 6.634], [0.125, 0.099, 5.477], [2.744, 9.601, 5.684], [7.796, 0.425, 14.346], [1.917, 1.532, 11.796], [9.46, 7.758, 6.265], [-0.349, 8.69, 12.349], [7.792, 2.586, 6.891], [8.871, 6.288, 6.045], [6.131, 4.129, 12.426], [8.097, 2.445, 12.764], [0.21, 6.754, 14.119], [8.246, 1.367, 5.902], [4.63, 10.482, 12.459], [8.867, 2.793, 8.103], [3.238, 0.807, 12.615], [2.251, 5.004, 8.976], [7.91, 5.144, 8.426], [2.78, 6.487, 11.867], [3.472, 9.816, 8.457], [10.319, 9.553, 9.954], [9.152, 3.791, 16.78], [0.528, 0.944, 19.682], [1.002, 9.529, 24.323], [2.139, 7.688, 18.873], [-0.323, 6.347, 20.063], [5.116, 9.585, 20.122], [5.087, 6.09, 20.329], [6.244, 6.031, 24.326], [2.661, 9.516, 20.707], [-0.413, 9.171, 19.697], [1.316, 7.779, 22.507], [9.06, 9.534, 24.274], [9.056, 6.038, 24.281], [7.382, 2.667, 16.918], [3.93, 1.617, 15.056], [5.097, 0.782, 23.895], [3.847, 4.289, 22.313], [7.689, 6.035, 22.804], [5.381, 2.561, 20.482], [3.854, 7.785, 20.121], [3.846, 0.782, 22.308], [6.572, 4.284, 22.51], [6.38, 6.147, 18.771], [6.571, 0.783, 22.51], [2.614, 5.922, 20.693], [3.802, 6.041, 24.272], [7.722, 6.025, 20.65], [5.535, 4.242, 18.612], [5.1, 4.283, 23.898], [4.13, 0.896, 20.142], [6.57, 7.783, 22.513], [4.124, 4.235, 20.187], [1.32, 0.782, 22.506], [9.099, 0.783, 22.32], [9.058, 2.533, 24.275], [6.245, 9.533, 24.326], [1.317, 4.285, 22.501], [2.434, 9.531, 22.79], [3.803, 9.534, 24.263], [9.16, 0.578, 20.151], [1.415, 9.696, 19.059], [-0.146, 0.781, 23.901], [9.098, 4.285, 22.321], [5.096, 7.782, 23.899], [5.424, 1.098, 18.439], [-0.145, 4.282, 23.902], [2.674, 7.295, 15.982], [-0.148, 7.78, 23.905], [8.115, 4.534, 18.562], [1.001, 6.028, 24.324], [7.842, 9.552, 20.776], [1.001, 2.535, 24.318], [8.158, 5.106, 15.502], [2.838, 2.567, 20.503], [6.765, 2.549, 18.876], [2.437, 6.033, 22.793], [7.687, 9.533, 22.802], [3.804, 2.534, 24.262], [9.189, 4.487, 20.242], [6.245, 2.533, 24.322], [6.042, 6.2, 16.647], [2.93, 0.478, 18.51], [7.689, 2.533, 22.801], [8.784, 7.816, 20.247], [2.436, 2.534, 22.788], [5.032, 7.741, 18.462], [8.222, 2.543, 20.468], [9.099, 7.78, 22.32], [0.453, 3.975, 19.616], [1.314, 5.769, 19.064], [6.304, 9.615, 18.47], [3.846, 7.781, 22.31], [7.598, 7.87, 18.617], [1.018, 9.208, 14.523], [2.933, 4.622, 18.421], [0.222, 5.414, 17.269], [0.052, 4.395, 13.585], [9.972, 2.131, 17.529], [0.919, 9.584, 17.138], [9.98, 0.523, 15.805], [7.038, 8.575, 14.92], [8.968, 8.849, 15.858], [6.043, 1.689, 15.476], [8.716, 4.94, 12.438], [1.644, 2.451, 18.146], [7.858, 0.524, 18.653], [5.882, 9.825, 16.49], [0.314, 7.547, 16.259], [2.378, 3.78, 15.53], [3.672, 5.39, 16.359], [5.529, 4.021, 15.328], [3.089, 9.644, 15.639]]}, "run_times": ["melt and quench of 2 cells with the learned potential PET-MAD, 64 runs (164 atoms): 2,066 to 4,894 s each on 4 vCPUs (AMD EPYC, Intel Xeon).", "r²SCAN relaxation in VASP, 127 runs (164 atoms): 2,316 to 6,812 s each on 16 vCPUs (AMD EPYC, Intel Xeon).", "HSE06 single point in VASP, 4 runs (164 atoms): 1,960 to 2,099 s each on 16 vCPUs (AMD EPYC)."]}